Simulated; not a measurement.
{"formula": "SrCaCu(PO4)2", "space_group": "P-1", "property": "surface energy and band edges", "of": {"face": "(0 1 0)", "termination": "O (out of SrO), with PO (out of CaPO2) at 1.33 Å, O at 1.58 Å, CaO (out of CaPO2) at 2.41 Å, O at 3.30 Å, Sr (out of SrO) at 3.78 Å and Cu at 4.00 Å beneath it as cut"}, "method": {"name": "r²SCAN on a slab, with HSE06 for the band edges that are marked so", "program": "dft", "known_error": "Magnets with a gap are untested, and on ten faces of other crystals ionisation energies were on average 0.8 eV too low in r²SCAN and 0.4 eV off in HSE06, and up to 1.7 and 1.1 too low."}, "notes": ["The slab was started in the crystal's magnetic order, and no other was tried at the face.", "The band edges are the crystal's own, and leave out the face's states in the gap.", "The moments are sizes, for each element's outermost atoms, however deep those lie. Each is within a sphere whose radius is about 0.4 of its atom's shortest bond, so a change in that bond at the face changes the value by that alone.", "The cut isn't flat, but goes round some atoms.", "The cut breaks 11.6 Sr–O (2.61 to 2.64 Å), 3.9 Ca–O (2.36 Å) and 3.9 Cu–O (1.95 Å) bonds per nm², for the two new faces together.", "The slab's atoms weren't shaken in DFT, so any distortion that orders the orbitals at the face may have been missed. In our tests with a U on six faces whose ions have a choice of orbitals, shaking lowered two surface energies, by 12 and 23%.", "The slab is bare and stoichiometric. A learned potential (PET-OMat) chose its cut and starting positions, from which r²SCAN relaxed it, with its middle held. A reconstruction may have been missed.", "The remaining notes are on the crystal's structure and ground state.", "r²SCAN can choose the wrong magnetic order, or give one to a crystal that really has none."], "caution": "Some of these results are doubtful; see the notes after them.", "structure": {"cell": {"a": 5.838, "b": 6.773, "c": 9.135, "alpha": 108.15, "beta": 103.42, "gamma": 98.05}, "sites": [["Sr", "2i", 0.2081, 0.193, 0.4263], ["Ca", "2i", 0.5209, 0.4195, 0.1681], ["Cu", "2i", 0.1482, 0.8427, 0.0405], ["P", "2i", 0.121, 0.585, 0.27], ["P", "2i", 0.3497, 0.0314, 0.7932], ["O", "2i", 0.0988, 0.4023, 0.1089], ["O", "2i", 0.0906, 0.4563, 0.6632], ["O", "2i", 0.1554, 0.9272, 0.8547], ["O", "2i", 0.1332, 0.7964, 0.2387], ["O", "2i", 0.2367, 0.9954, 0.6175], ["O", "2i", 0.3632, 0.5816, 0.3819], ["O", "2i", 0.4328, 0.082, 0.1865], ["O", "2i", 0.4538, 0.2689, 0.8979]], "relaxed_in": "r²SCAN", "starting_structure": "a calculated one from the Materials Project", "slab": {"atoms": 156, "thickness_A": 18.8, "surface_cell": {"a": 5.84, "b": 17.84, "gamma": 95.1}}}, "values": {"surface_energy_J_per_m2": 0.95, "ionisation_energy_eV": 8.84, "electron_affinity_eV": 6.9, "ionisation_energy_hse06_eV": 10.42, "electron_affinity_hse06_eV": 6.2, "gap_at_face_eV": 0.65, "filled_surface_states_above_valence_top_eV": 1.28, "tensile_surface_stress_averaged_over_directions_N_per_m": 0.0, "outer_atoms_move_out_from_slab_middle_A": {"O": -0.18}, "moment_within_spheres_of_topmost_atoms_μB": {"Cu": 0.55}, "their_moment_within_spheres_in_the_crystal_μB": {"Cu": 0.7}}, "ground_state": {"method": "r²SCAN", "program": "dft", "energy_above_hull_meV_per_atom": 23, "magnetic_order": "antiferromagnetic"}, "notes_on_the_results": {"notes": ["HSE06 changes the step in potential across the face by 0.5 eV, far more than usual, so its band edges are less sure.", "The surface stress isn't converged with thickness: a thinner slab gives -0.2 N/m.", "The remaining notes are on the crystal's structure and ground state.", "Without a U, the gap in r²SCAN of a compound with moments on an open d shell can be several times too narrow."]}, "run_times": {"this_property": ["The learned potential PET-OMat, first guess at the structure, which DFT may not use (52 atoms): 17 s on 4 vCPUs (Intel Xeon).", "The learned potential PET-OMat, screening and relaxations of candidate slabs, 6 runs: from 10 s (at most 96 atoms) to 25 min (at most 200 atoms, 11 faces) on 16 vCPUs (AMD EPYC), summing to 35 min.", "r²SCAN relaxation in a fixed cell, 2 runs (6 k-points, spin-polarised, cell with vacuum, 6 steps): 98 s (104 atoms) and 2.4 min (52 atoms) on 16 vCPUs.", "r²SCAN single point, 3 runs (52 atoms, spin-polarised): from 57 s (24 k-points) to 1.7 min (12 k-points, cell with vacuum) on 4 vCPUs (Intel Xeon), summing to 4.1 min.", "r²SCAN single point (104 atoms, 8 k-points, spin-polarised, cell with vacuum): 1.8 min on 16 vCPUs (AMD EPYC).", "r²SCAN relaxation in a fixed cell, 4 runs (spin-polarised, cell with vacuum): from 1.8 min (104 atoms, 6 k-points, 6 steps) to 11 min (156 atoms, 8 k-points, 8 steps) on 16 vCPUs (Intel Xeon), summing to 21 min.", "r²SCAN single point, 8 runs (spin-polarised): from 29 s (52 atoms, 6 k-points, cell with vacuum) to 7.7 min (156 atoms, 10 k-points, cell with vacuum) on 16 vCPUs, summing to 22 min.", "r²SCAN single point with band energies, 4 runs (spin-polarised): from 52 s (52 atoms, 16 k-points, bands at 1 k-point) to 10 min (156 atoms, 10 k-points, bands at 22 k-points, cell with vacuum) on 16 vCPUs (Intel Xeon), summing to 25 min.", "HSE06 single point with band energies (52 atoms, 16 k-points, bands at 1 k-point, spin-polarised): 57 s on 32 vCPUs (Intel Xeon).", "HSE06 single point, 3 runs (spin-polarised, cell with vacuum): from 4.7 min (52 atoms, 6 k-points) to 14 min (104 atoms, 3 k-points) on 16 vCPUs (Intel Xeon), summing to 26 min.", "Together these used 37 vCPU-hours.", "These runs were for 3 cuts of its faces together."]}}